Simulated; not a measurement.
{"formula": "MgAgIn14", "space_group": "P4/mmm", "property": "Bader charges", "method": {"name": "r²SCAN, with Bader's analysis of the density", "program": "our DFT code", "known_error": "In our tests on over 100 crystals, our DFT code's and VASP's mean charges of an element differed by 0.01 e in the median, and by about 0.3 e at most, in perchlorates, where our DFT code's match a calculation with all the electrons."}, "notes": ["Sites are numbered by element in the order of the structure's list, and are given only where an element's atoms differ by 0.05 e or more.", "A Bader charge is not an oxidation state: in a salt it's usually smaller, and in an alloy it also counts how the atoms share the space.", "Our own script averages the atoms' charges, and gives any maximum of the density on a bond between two like atoms of a non-metal or metalloid to those atoms.", "Electrons between the atoms, as in an electride, count as an atom's unless the density has a maximum there."], "structure": {"cell": {"a": 6.581, "c": 9.258}, "sites": [["Mg", "1a", 0, 0, 0], ["Ag", "1c", 0.5, 0.5, 0], ["In", "1b", 0, 0, 0.5], ["In", "1d", 0.5, 0.5, 0.5], ["In", "2e", 0, 0.5, 0.5], ["In", "2f", 0, 0.5, 0], ["In", "8r", 0.2528, 0.2528, 0.2393]], "relaxed_in": "r²SCAN", "starting_structure": "a calculated one from the Alexandria database"}, "values": {"mean_charges_e": {"Mg": 1.42, "Ag": -0.24, "In": -0.08}, "charges_of_unlike_sites_e": {"In1": 0.02, "In2": 0.03, "In3": 0.02, "In4": -0.21, "In5": -0.11}, "mean_basin_volumes_Å3": {"Mg": 8.6, "Ag": 22.6, "In": 26.4}}, "ground_state": {"method": "r²SCAN", "program": "our DFT code", "energy_above_hull_meV_per_atom": 40, "magnetic_order": "none"}, "run_times": {"this_property": ["Our DFT code, r²SCAN single point with Bader charges (16 atoms, 500 k-points): 21 s on 16 vCPUs (AMD EPYC)."]}}